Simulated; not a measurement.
{"formula": "K3TcO5", "space_group": "P3_121", "property": "refractive index and optical absorption", "method": {"name": "r²SCAN by independent particles, moved to HSE06's gap, without excitons, local fields, phonons or spin–orbit coupling", "program": "dft", "known_error": "In our tests on 54 crystals with direct gaps over 1.2 eV, it missed the refractive index measured below the gap by 3% on average, while Abbe numbers were about a quarter too high, and absorption near the edge was often only half the measured."}, "notes": ["The onsets share the error of HSE06's gap. In our tests on 25 oxides of early transition metals to which it gave 2 to 4 eV, HSE06 missed the measured gap, mostly an edge of absorption, by 0.4 eV on average, and was usually too wide.", "The remaining notes are on the crystal's structure and ground state.", "The gap in r²SCAN is typically 20 to 30% too narrow, by our tests."], "structure": {"cell": {"a": 6.067, "c": 14.487}, "sites": [["K", "3a", 0.2798, 0, "1/3"], ["K", "6c", 0.0779, 0.3707, 0.917], ["Tc", "3b", 0.3827, 0, "5/6"], ["O", "3b", 0.6768, 0, "5/6"], ["O", "6c", 0.1591, 0.8466, 0.9243], ["O", "6c", 0.2281, 0.7012, 0.767]], "relaxed_in": "r²SCAN", "starting_structure": "a guess, made by putting other elements into another crystal's structure, and relaxing or resizing it with learned potentials"}, "values": {"refractive_index_at_long_wavelengths": 1.94, "electronic_permittivity": 3.77, "refractive_index_at_589_nm": 2.04, "refractive_index_at_589_nm_by_polarisation": {"across c": 2.05, "along c": 2.02}, "birefringence_at_long_wavelengths": 0.021, "birefringence_at_589_nm": 0.026, "abbe_number": 12, "onset_of_direct_absorption_at_1_per_μm_eV": 3.42, "onset_above_band_gap_eV": 0.04, "onset_of_direct_absorption_at_10_per_μm_eV": 3.57, "direct_absorption_at_589_nm_per_μm": 0, "efficiency_of_an_ideal_solar_cell_0.5_μm_thick_by_direct_absorption_percent": 1.6}, "ground_state": {"method": "r²SCAN", "program": "dft", "energy_above_hull_meV_per_atom": 0, "magnetic_order": "none"}, "notes_on_the_results": {"notes": ["Every transition is moved up by 1.03 eV, which makes the least direct gap 3.42 eV, as in HSE06. The band gap in HSE06 is 3.38 eV, and without phonons nothing is absorbed between the two.", "The transition across r²SCAN's least direct gap, at L, is weak: its Kane energy 2|p|²/m is 0.06 eV, as a mean over polarisations (0.05 across c and 0.07 along c). That is summed over the 2 transitions within about 0.03 eV of the lowest. The first transition at that point whose mean Kane energy is 1 eV or more lies 1.09 eV higher.", "Up to 10 eV, the mean ε₂, smoothed by 0.1 eV, has 6 peaks, of which the lowest in energy and the most prominent are 8.5 at 4.3 eV, 3.1 at 5.5 eV, 4.7 at 7.4 eV and 6.0 at 8.3 eV."]}, "run_times": {"this_property": ["HSE06 single point with band energies (27 atoms, 36 k-points, bands at 3 k-points): 2.5 min on 16 vCPUs (Intel Xeon).", "r²SCAN single point with independent-particle optics (27 atoms, 50 k-points, 216 bands, k·p interpolation between the k-points): 2.6 min on 4 vCPUs (Intel Xeon).", "r²SCAN single point with independent-particle optics (27 atoms, 50 k-points, 1 k-point for the optics, 56 empty bands): 95 s on 4 vCPUs (Intel Xeon).", "Together these used 57 vCPU-minutes."]}}